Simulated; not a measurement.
{"formula": "Tl3CrSn2Se6", "space_group": "C2/m", "property": "magnetic ground state among collinear orders", "method": {"name": "r²SCAN+rVV10", "program": "dft", "known_error": "On metals of V to Ni other than oxides and halides in our tests, it told rightly whether a magnet has a net moment or is an antiferromagnet in 82 of 96, made strong magnets' net moments 14% too large on average, and gave moments to 13 of 22 that have no magnetic order. Its competing phases and elements may have used any of our builds. Put on one zero, their energies agreed within 0.13 meV per atom in nine of ten, but about one magnetic run in fifty ended in another state."}, "notes": ["The moments are spins alone, and a site's is that within a sphere whose radius is about 0.4 of its atom's shortest bond.", "A label such as Se1 counts that element's sites, in the structure's order.", "The values with spin–orbit coupling rest on a further run, with no atom moved and the spins started along c. All the others leave it out.", "Moments that are too large can reverse the polarisation's sign, as they do in iron.", "In our tests, without rVV10, r²SCAN made most magnetic metals' net moments too large, a few by over half. A weak moment can be several times too large, and even a large one may not be real.", "Without a U, r²SCAN+rVV10 can turn an insulating sulfide or selenide with moments into a metal, as r²SCAN did GaV₄S₈ in our tests, though most such metals had no gap in HSE06 either."], "caution": "Some of these results are doubtful; see the notes after them.", "structure": {"cell": {"a": 6.904, "b": 11.875, "c": 7.902, "beta": 106.41}, "sites": [["Tl", "2a", 0, 0, 0], ["Tl", "4g", 0, 0.3222, 0], ["Cr", "2d", 0, 0.5, 0.5], ["Sn", "4h", 0, 0.1659, 0.5], ["Se", "4i", 0.2633, 0, 0.7024], ["Se", "8j", 0.215, 0.3481, 0.6931]], "relaxed_in": "r²SCAN+rVV10", "starting_structure": "a calculated one from the Alexandria database"}, "values": {"magnetic_order": "ferromagnetic", "kind_of_order_is_decided_in_this_method": false, "net_moment_μB_per_formula_unit": 2.03, "magnetisation_T": 0.076, "site_moments_μB": {"Cr": 2.77, "Sn": -0.06, "Se1": -0.09, "Se2": -0.09}, "spin_polarisation_at_fermi_level_percent": -5, "with_spin_orbit": {"sizes_of_spin_moments_μB": {"Cr": 2.78}, "net_spin_moment_μB_per_formula_unit": 2.17}, "without_it_on_the_same_k_points": {"sizes_of_spin_moments_μB": {"Cr": 2.77}, "net_spin_moment_μB_per_formula_unit": 2.08}, "list_of_orders": [{"order": "parallel spins", "energy_meV_per_magnetic_atom": 0}, {"order": "spins opposed in none of the Cr–Cr pairs at 6.86 Å and half at 7.91 Å", "energy_meV_per_magnetic_atom": 1.1}, {"order": "spins opposed in none of the Cr–Cr pairs at 6.86 Å and all at 7.91 Å", "energy_meV_per_magnetic_atom": 17.2}, {"order": "spins opposed in all of the Cr–Cr pairs at 6.86 Å and none at 7.91 Å", "energy_meV_per_magnetic_atom": 69}]}, "ground_state": {"method": "r²SCAN+rVV10", "program": "dft", "energy_above_hull_meV_per_atom": 20}, "notes_on_the_results": {"notes": ["By their coarse meshes of k-points, the list's energies can be several meV off.", "The polarisation is averaged over about 0.1 eV, and is negative since it favours the minority spin.", "The magnetic order is undecided, since the lowest states are too close to rank with confidence. One of them has opposed spins and no net moment, and the values are for another.", "This is the lowest state found from eight collinear starts. The list's distances and energies, per Cr, are from rougher runs with fewer k-points, on the structure relaxed from parallel spins. With the two compared states relaxed and with the full k-points, the best other state lies 3.6 meV per Cr higher. The best other state turns over less often than the simplest orders do, as with two layers up and two down, or unevenly, as with one spin in four. Against parallel spins, the lowest of the simplest lies at +21 meV per Cr with the full k-points. The list leaves out further states, from +69 up."]}}